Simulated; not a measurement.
{"conductor": "Ir (fcc)", "boundary": "Σ51 (551)[1-10] symmetric tilt boundary", "disorientation_deg": 16.1, "series": ["The resistance of grain boundaries in Ir (fcc): symmetric tilt about [1-10]", "The resistance of the Σ51 (551)[1-10] symmetric tilt boundary in cubic conductors"], "method": "Landauer transmission at zero bias between two semi-infinite perfect crystals, from plane-wave PAW DFT in our DFT code, in r²SCAN, PBEsol, LAK (the meta-GGA of Lebeda, Aschebrock and Kümmel) and PBEsol+SOC (with spin–orbit coupling), all on one structure. The junction's potential comes from a slab of 89 atoms, with about 15 Å or more of each crystal, k-points that span 38 Å or more, a Gaussian smearing of 0.1 eV and no search for lower electronic states. The program then solved that slab again with Fermi–Dirac occupations at 300 K, on k-points that it chose for an error of 1% in the resistance (155 inequivalent ones in r²SCAN, where the table of runs counts the first run's). Each crystal's potential comes from a bulk run of its own. The plane waves fade out smoothly around 570 eV in r²SCAN, 330 eV in PBEsol, 570 eV in LAK and 330 eV in PBEsol+SOC. The conductance per area, G, is averaged over the electrons' energies at 300 K, with the atoms at rest, and is summed over 450 inequivalent k-points in r²SCAN, which the program refined. With G₁ and G₂ the perfect crystals' ballistic conductances, the specific resistance is 1/G − (1/G₁ + 1/G₂)/2, a formula that takes the arriving electrons' directions to be randomised. 1 fΩ m² is 10⁻¹⁵ Ω m².", "structure_found_by": "The clean boundary is flat, ordered and at 0 K. 2,938 trials on interatomic potentials, ranked by the learned potential PET-MAD, proposed its forms. r²SCAN relaxed the best in a periodic bicrystal, whose boundaries are about 12 Å apart, and this is the lowest that ended soundly, or the simplest that ties with it. It was then set between two perfect crystals at r²SCAN's lattice, which were held at the offset of that bicrystal's grains, and r²SCAN relaxed the 18 Å between them again, in a slab with about 7 Å or more of each.", "tests": "On 15 ordered grain boundaries in 11 conductors, 25 Å of each crystal in the slab changed the resistance by at most 0.5%. Relaxing a region about 10 Å thicker around each of those boundaries changed its resistance by at most 2%. As a second code, SIESTA with TBtrans repeated 200 of our smaller ordered boundaries in PBEsol, on the same structures and by the same formula. Of those, 95 had a guest, and 183 were drawn at random. It gave no result on 2 more. Our DFT code's whole resistance differed from SIESTA's by a median 1.3%, and by at most 20%.", "lab_check": "This method missed its lab check. As a share of what measured polycrystals show for each boundary crossed, which is itself uncertain by up to twofold, the median resistance of clean coincidence boundaries was about 90% in Al, 20% in Cu and 20% in Ni. Against less certain measurements it was about 50% in Au and 80% in Mo. Aluminium's coherent twin resisted 9 times as much as in its one measurement, in each of two programs. Earlier studies by this method missed too, as real boundaries in bulk metals resisted more than the calculated ones.", "results": {"r²SCAN": {"specific_resistance_fOhm_m2": 0.59, "conductance_per_fOhm_m2": 0.9183, "perfect_crystal's_ballistic_conductance_per_fOhm_m2": 2.0, "percent_of_channels_reflected": 54.1, "program's_estimate_of_the_k_sum's_error_in_the_conductance_percent": 0.8}, "PBEsol": {"specific_resistance_fOhm_m2": 0.575, "conductance_per_fOhm_m2": 0.9333, "perfect_crystal's_ballistic_conductance_per_fOhm_m2": 2.02, "percent_of_channels_reflected": 53.7, "program's_estimate_of_the_k_sum's_error_in_the_conductance_percent": 0.8}, "LAK": {"specific_resistance_fOhm_m2": 0.621, "conductance_per_fOhm_m2": 0.8863, "perfect_crystal's_ballistic_conductance_per_fOhm_m2": 1.97, "percent_of_channels_reflected": 55.1, "program's_estimate_of_the_k_sum's_error_in_the_conductance_percent": 0.7}, "PBEsol+SOC": {"specific_resistance_fOhm_m2": 0.635, "conductance_per_fOhm_m2": 0.8629, "perfect_crystal's_ballistic_conductance_per_fOhm_m2": 1.91, "percent_of_channels_reflected": 54.8, "program's_estimate_of_the_k_sum's_error_in_the_conductance_percent": 0.9}}, "range_across_methods_as_percent_of_their_mean": 9.9, "resistivity_that_one_such_boundary_across_a_line_every_10_nm_would_add_uOhm_cm": {"r²SCAN": 5.9, "PBEsol": 5.75, "LAK": 6.21, "PBEsol+SOC": 6.35}, "copper_calculated_likewise": {"boundary": "Σ51 (551)[1-10] symmetric tilt boundary", "specific_resistance_fOhm_m2": {"r²SCAN": 0.123, "PBEsol": 0.122, "LAK": 0.125}, "this_boundary's_over_that": {"r²SCAN": 4.8, "PBEsol": 4.7, "LAK": 5.0}}, "the_boundary": {"about": "In r²SCAN, for the clean boundary in the periodic bicrystal. A bond joins atoms within 3.28 Å. An atom is disturbed if its neighbours lie, as a root mean square, over a tenth of the shortest bond from their places in either grain.", "lattice_constants_A": [3.845, 3.845, 3.845], "energy_J_m2": 1.482, "excess_volume_A3_per_A2": 0.29, "repeat's_area_A2": 26.4, "the_boundary's_plane_is": "a mirror", "disturbed_atoms_per_nm2": 41.7, "net_bonds_missing_per_nm2": 26.5, "shortest_distances_A": {"bicrystal": {"Ir–Ir": 2.4}, "bulk": {"Ir–Ir": 2.72}}}, "its_electrons": {"method": "r²SCAN", "percent_reflected_at_0.15_eV_below_the_Fermi_level_at_it_and_0.15_eV_above": [54, 54, 53], "least_and_most_Bader_charge_e": {"between_the_crystals": {"Ir": [-0.04, 0.05]}, "in_the_lower_crystal": {"Ir": 0.0}}}, "structure": {"repeat_in_the_plane_A": [[2.7188, 0.0, 0.0], [1.3594, 9.7081, 0.0]], "lower_crystal": {"fills_the_heights_below_A": 2.568, "vectors_A": [[-2.7188, 0.0, 0.0], [-1.3594, -9.7081, 0.0], [0.0, -3.8071, 0.5384]], "atoms_A": [["Ir", 3.399, 6.758, 5.529]]}, "atoms_between_A": [["Ir", 3.399, 6.38, 2.854], ["Ir", 0.68, 2.577, 3.373], ["Ir", 2.039, 8.48, 3.913], ["Ir", 2.039, 4.67, 4.451], ["Ir", 2.039, 0.857, 4.969], ["Ir", 3.399, 6.764, 5.532], ["Ir", 0.68, 2.95, 6.058], ["Ir", 2.039, 8.852, 6.624], ["Ir", 2.039, 5.05, 7.157], ["Ir", 2.039, 1.243, 7.653], ["Ir", 3.399, 7.154, 8.253], ["Ir", 0.68, 3.326, 8.73], ["Ir", 2.039, 9.265, 9.288], ["Ir", 2.039, 5.389, 9.79], ["Ir", 2.039, 1.679, 10.319], ["Ir", 0.68, 3.673, 11.597], ["Ir", 3.399, 9.01, 11.597], ["Ir", 3.399, 6.612, 11.597], ["Ir", 2.039, 1.679, 12.875], ["Ir", 2.039, 5.389, 13.403], ["Ir", 2.039, 9.265, 13.905], ["Ir", 0.68, 3.326, 14.463], ["Ir", 3.399, 7.154, 14.94], ["Ir", 2.039, 1.243, 15.54], ["Ir", 2.039, 5.05, 16.036], ["Ir", 2.039, 8.852, 16.57], ["Ir", 0.68, 2.95, 17.136], ["Ir", 3.399, 6.764, 17.661], ["Ir", 2.039, 0.857, 18.224], ["Ir", 2.039, 4.67, 18.742], ["Ir", 2.039, 8.48, 19.281], ["Ir", 0.68, 2.577, 19.82], ["Ir", 3.399, 6.38, 20.339]], "upper_crystal": {"fills_the_heights_above_A": 20.625, "vectors_A": [[2.7188, 0.0, 0.0], [1.3594, 9.7081, 0.0], [0.0, 3.8071, 0.5384]], "atoms_A": [["Ir", 0.68, 2.951, 17.126]]}}, "run_times": ["r²SCAN relaxation between two leads, in our DFT code (59 atoms): 12 s on one H200.", "r²SCAN transmission in our DFT code (89 atoms): 184 s on one H200.", "PBEsol transmission in our DFT code (89 atoms): 113 s on one H200.", "LAK transmission in our DFT code (89 atoms): 209 s on one H200.", "PBEsol+SOC transmission in our DFT code (89 atoms): 3,700 s on one H200."]}